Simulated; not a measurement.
{"formula": "MgSO3·6H2O", "space_group": "R3", "property": "lattice thermal conductivity", "of": {"temperature_K": 300}, "method": {"name": "the phonons' Boltzmann equation with three-phonon, four-phonon and isotope scattering, and wave-like tunnelling between branches, on forces from r²SCAN+rVV10", "program": "The DFT code, phono3py 4.13 and FourPhonon 1.3, with our own scripts for the force constants", "known_error": "In our tests near 300 K, some in PBEsol, crystals that were too anharmonic for this method or had imaginary modes came out at 0.3 to 4 times the measured value."}, "notes": ["An element's sites are numbered in the order in which the structure lists them.", "Wavevectors q are in the reciprocal axes of the conventional cell.", "The remaining notes are on the crystal's structure and ground state.", "In a crystal of molecules, the gap in r²SCAN+rVV10 was typically 35 to 45% narrower than by G₀W₀ in our tests."], "caution": "Some of these results are doubtful; see the notes after them.", "values": {"conductivity_W_per_m_K": null}, "structure": {"cell": {"a": 8.729, "c": 9}, "sites": [["Mg", "3a", 0, 0, -0.0021], ["H", "9b", 0.0143, 0.5977, 0.7869], ["H", "9b", 0.026, 0.8438, 0.2485], ["H", "9b", 0.035, 0.4793, 0.5042], ["H", "9b", 0.1269, 0.3626, 0.5015], ["S", "3a", 0, 0, 0.5034], ["O", "9b", 0.0009, 0.8101, 0.1419], ["O", "9b", 0.0524, 0.8725, 0.4309], ["O", "9b", 0.1318, 0.4676, 0.5465]], "relaxed_in": "r²SCAN+rVV10", "starting_structure": "a measured one from the Crystallography Open Database"}, "ground_state": {"method": "r²SCAN+rVV10", "program": "dft", "energy_above_hull_meV_per_atom": 17, "magnetic_order": "none"}, "notes_on_the_results": {"notes": ["The conductivity isn't settled, since the calculation gives its phonons a mean width of 24.3% of their frequencies, counting none as over 100%, which is too wide for the method, whose limit is 8%. That width may be the method's error, since the crystal has stiff bonds, with phonons up to 3528 cm⁻¹, and where such bonds swing, as in a molecular ion, this method can overstate four-phonon scattering. Without four-phonon scattering, whose calculated rates are unsure once they are so high, the mean width would be 4.5%. The fitted force constants give no imaginary phonon.", "Much of the heat would pass by tunnelling between modes, which this method overestimates in a crystal of weakly bound layers, chains or molecules. The solution itself came to 1.56 W/(m K), as a mean over directions. That and the figures below may be far off, and count as no values. In our tests, crystals that were too anharmonic mostly came out at 0.4 to 0.9 times their measured conductivities, but CuI at 4 times. The force constants were fitted to the forces in 92 randomly displaced supercells, with Born charges found by perturbation theory with r²SCAN.", "By direction, the solution came to 1.78 W/(m K) in the plane of a and b, and 1.11 along c. The lowest isn't settled, since much of it is tunnelling between modes, which this method overestimates across weakly bound layers or chains. The middle principal value, 1.78, may be too high, since 83% of it is tunnelling between modes, which this method overestimates across weakly bound chains or molecules.", "The heat capacity is 2.32 MJ/(m³ K). In displacements as large as classical thermal motion's, the cubic forces are 21% of the harmonic ones. The strongest bonds set that figure, which says little of a loosely held atom. Over all the modes, most of which carry little heat, the phonons' widths are on average 24.3% of their frequencies, and would be 4.5% without four-phonon scattering. Four-phonon collisions make 60% of the scattering of those that carry the heat.", "Half of the heat is carried by phonons below 55 cm⁻¹, and nine tenths below 252, in a spectrum that reaches 3528 and whose widest gap runs from 1727 to 3096. Half is carried by free paths of over 1.2 nm, in modes that hold 1.5% of the heat capacity. Half is carried by phonons that are faster than 1.9 km/s, and half by those that live longer than 0.57 ps. These medians follow whichever modes still carry the heat, so more scattering can raise them.", "By frequency, in steps of 50 cm⁻¹ from zero, the shares of the heat are 43, 21, 8, 10, 7, 4 and 3%, with 4% above 350. By branch, counted from the lowest at each wavevector, the first 6 carry 22, 20, 19, 2, 1 and 1%, and the other 63 together 35%.", "These are the 8 modes with the largest shares of the heat on this mesh of 375 wavevectors, each with its number of equivalent wavevectors, its frequency, speed and lifetime, and their joint share: branch 2 at q = (1/5, 0, 0), ×6, 27 cm⁻¹, 3.0 km/s, 3.8 ps, 8.1%; branch 3 at q = (0, 0, 1/5), ×2, 32 cm⁻¹, 4.1 km/s, 4.9 ps, 6.0%; branch 1 at q = (1/5, 0, 0), ×6, 18 cm⁻¹, 2.0 km/s, 4.5 ps, 4.4%; branch 3 at q = (1/5, 0, 1/5), ×6, 59 cm⁻¹, 4.3 km/s, 1.2 ps, 4.4%; branch 3 at q = (1/5, 0, 0), ×6, 54 cm⁻¹, 5.5 km/s, 0.57 ps, 4.2%; branch 1 at q = (0, 1/5, 1/5), ×6, 26 cm⁻¹, 2.4 km/s, 1.9 ps, 2.3%; branch 2 at q = (1/5, 0, 1/5), ×6, 32 cm⁻¹, 2.7 km/s, 1.2 ps, 1.8%; branch 1 at q = (0, 0, 1/5), ×2, 13 cm⁻¹, 2.2 km/s, 4.2 ps, 1.5%. The modes nearest Γ also stand for the longer waves that the mesh misses, so their shares, and those of the lowest frequencies, depend on the mesh. The four-phonon rates are sampled at random, so the lifetime and share of a mode that is scattered mostly that way can be far off.", "It would be 39% higher without four-phonon scattering, the same with one isotope of each element, and the same by relaxation times, which treat every collision as resisting the flow. Tunnelling between modes gives 83% of it, or 1.3 W/(m K), which is left out of the shares of the heat above. Our own correction for the longest sound waves, which phono3py's mesh samples poorly, gives 2% of the conductivity. In grains of 100 nm, whose walls scatter every phonon, it is 1.55 W/(m K), or 99% as much. That includes 1.3 W/(m K) of tunnelling, which was calculated again with the walls' scattering added to the modes' widths. Of the heat in those grains, tunnelling aside, half is carried below 59 cm⁻¹ and nine tenths below 256, and the lowest three branches carry 60%. Tunnelling isn't calculated again for the mean values without four-phonon scattering and with one isotope of each element, but is held at 1.3 W/(m K).", "By the fitted force constants, the lowest optical mode at Γ is 100 cm⁻¹, with 96% of its kinetic energy on O (87% on O3); and the lowest mode of the waves that double the cell, at q = (1/2, 0, 1/2), is 49 cm⁻¹, moving the atoms mostly along c, with 68% of its kinetic energy on O (24% on O2 and 22% on O1) and 18% on S. A mode can be low because its atoms are heavy, so these shares needn't show which atom is held most loosely.", "At 300 K its phonons are strongly damped. Heat then also shifts their frequencies, which is left out, and can change the value by a third or more. The widths and the four-phonon share may be too high, and the conductivity too low, since the crystal has stiff bonds, with phonons up to 3528 cm⁻¹, and where such bonds swing, as in a molecular ion, this method can overstate four-phonon scattering. Hydrogen's zero-point motion is large, and its effect on the force constants is left out. In our test, r²SCAN gave LiH 1.5 times its measured conductivity, and NaH 3 times a pressed pellet's.", "A separate calculation of its harmonic spectrum, by frozen waves, found no imaginary mode at its own wavevectors."]}, "run_times": {"this_property": ["Drawing of randomly displaced supercells: 5 s on 4 vCPUs (AMD EPYC).", "r²SCAN+rVV10 single point, 96 runs: from 4 s (92 atoms, 4 k-points) to 21 s (115 atoms, 9 k-points) on 16 vCPUs, summing to 14 min.", "r²SCAN DFPT permittivity and Born charges with their ground state (23 atoms, 54 k-points, further k-points of its own for the field's response): 6 s on 16 vCPUs (Intel Xeon).", "phono3py and FourPhonon, phonon Boltzmann transport with three-phonon scattering and randomly sampled four-phonon processes, after a fit of force constants to given forces (23 atoms, 375 three-phonon q-points): 12 min on 16 vCPUs (Intel Xeon).", "Together these used 7.0 vCPU-hours."]}}